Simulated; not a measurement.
{"material": "amorphous SiO₂/largely crystalline HfO₂ with an oxide layer of 50% C and 50% Ta", "family": "dipole layers between amorphous silica and largely crystalline hafnia", "design": {"dopant": "Ta", "codopant": "C", "share": 50}, "added_cations_1e14_per_cm2": {"C": 3.63, "Ta": 3.63}, "method": "Learned potentials made this structure. NEP89 quenched the two films, and PET-MAD relaxed them, and then, with every mass set to 25 u, melted the middle of the stack at 5000 K, held it at 3200 K for 4.5 ps, cooled it to 1400 K in 9 ps and then to 100 K, and relaxed it. r²SCAN at 500 eV (PAW, Γ point, dipole correction) then relaxed it for up to 12 steps, towards 0.12 eV/Å. Atoms tagged 0 stayed where the potentials put them, and those tagged 2 moved as one body. The undoped stacks' and crystalline oxides' values were calculated beforehand in the DFT code, with the same PAW files. A threshold shift is the vacuum step of a blank, which is the same stack with a layer of HfO₂, less this stack's. In trials with C alone, no chain of bonds joined the silica to the hafnia in 12 of 16 cells. The shift of such a cell is that of two separate faces with the oxide between them, and not of a bonded gate stack. About half of the carbon was free CO₂.", "check_against_measurements": "This method missed its check: for six elements, differences between mean shifts were 0.32 V off, where 0.25 was allowed and predicting no change gives 0.44. That supports a large change's direction, and not its size. The other quantities are unchecked.", "limits": "There is no silicon channel, gate metal or fixed charge, and the layer was put at the interface by hand. The potentials have no explicit long-range electrostatics. PET-MAD's energies favour large dipoles more than r²SCAN's do, so it probably exaggerates differences between layers. The slab's free faces can set its gap. The melt's height is fixed by an assumed volume for each oxide, which the added thickness mostly repeats.", "note": "This is one small glass. Its step scatters from glass to glass by 0.6 to 1.2 V, depending on the layer, so only the mean of many is a prediction. A state's shares are as the DFT code divides it among the atoms, and another division would give other shares.", "zero_of_the_shifts": "The blank only adds HfO₂ to HfO₂, which should shift nothing, yet its vacuum step lies 0.26 ± 0.05 V from that of the stack with no layer, for an unknown cause. So the zero of these shifts is unsure by about that much, and those from the blank were mostly more negative than the measured ones.", "threshold_shift_of_all_cells_V": {"mean": -0.28, "standard_error": 0.088, "cells": 122, "mean_from_the_stack_with_no_layer": -0.017}, "left_out_of_the_mean_because": "the gap was under 0.2 eV", "r2SCAN": {"vacuum_step_hafnia_less_silica_eV": -3.531, "slab_gap_eV": 0.077, "highest_filled_state_shares": {"O": 0.94, "Si": 0.06, "Hf": 0.0, "Ta": 0.0, "C": 0.0}, "lowest_empty_state_shares": {"O": 0.36, "Si": 0.0, "Hf": 0.1, "Ta": 0.44, "C": 0.09}, "threshold_shift_V": 2.255, "largest_force_left_eV_per_angstrom": 0.404, "dopants": {"C": {"effective_coordination_number": 2.45, "oxygen_bond_angstrom": 1.219, "share_of_its_oxygens_on_Si": 0.0, "share_of_its_oxygens_on_Hf": 0.6}, "Ta": {"effective_coordination_number": 4.71, "oxygen_bond_angstrom": 1.91, "share_of_its_oxygens_on_Si": 0.32, "share_of_its_oxygens_on_Hf": 0.58}}, "Si_O_Si_bridges": 44, "oxygens_on_one_Si": 8, "O_O_bonds": 0}, "structure_from_the_learned_potentials": {"cell_angstrom": [10.5, 10.5, 30.0], "elements": "O O O O O O Si O Si Si Si O O O O O Si Si Si O O O O O O Si Si Si O O O Si O O O O Si O O O O Si O O O O Si Si O O Si Si O O Si O O O O O Si Si Si Si O O O Si O O O Si O O Hf O O Hf Hf Hf O O O Hf O O O O Hf O O O Hf O O Hf O O O O Hf O Hf O O Hf O O O O O O Hf Hf Hf O Hf Hf O O O Hf Hf O Hf O O O Hf O Hf O O O O O O O O Hf Hf O O Hf Ta C O O C O O O O Ta O C O O Ta Ta C O O O O O O O O O", "tags": "01000110010010111010110110011101111010000110111101110000110000011010101022221112112112212212212122211122122221112211111112221112121121212122221111111111111111111111111111", "positions_angstrom": [[2.609, 7.785, 8.292], [8.012, 4.496, 11.256], [5.663, 5.964, 8.509], [4.306, 8.141, 6.344], [8.296, 1.01, 6.181], [4.018, 4.234, 12.207], [9.983, 0.992, 12.232], [8.242, 5.737, 7.504], [5.286, 4.387, 8.443], [9.475, 4.068, 11.767], [10.488, 8.053, 6.458], [6.395, 3.799, 7.434], [1.071, 0.686, 12.403], [2.153, 3.563, 5.724], [5.376, 3.71, 9.887], [1.24, 9.818, 9.433], [2.465, 4.274, 11.917], [8.825, 5.439, 6.018], [1.313, 8.233, 9.138], [3.838, 4.085, 7.781], [3.896, 1.515, 9.009], [1.948, 5.757, 12.453], [0.274, 1.742, 6.014], [6.05, 2.718, 12.171], [3.928, 8.834, 15.519], [6.728, 1.001, 6.511], [0.624, 3.317, 6.258], [2.592, 9.303, 14.647], [7.697, 6.798, 9.823], [9.653, 0.354, 10.785], [6.477, 1.127, 8.139], [5.198, 0.627, 9.061], [1.991, 2.987, 12.877], [5.801, 0.495, 10.614], [3.876, 1.21, 12.242], [6.797, 8.0, 7.528], [0.938, 3.52, 9.441], [1.538, 8.068, 5.94], [9.853, 0.628, 8.208], [2.889, 5.972, 6.269], [6.051, 10.086, 6.087], [1.609, 7.35, 12.258], [0.965, 1.941, 9.75], [4.785, 4.361, 5.364], [2.673, 0.408, 14.298], [10.294, 4.24, 10.376], [2.437, 1.372, 12.951], [0.2, 0.538, 9.544], [9.567, 6.902, 5.72], [5.886, 5.607, 11.575], [5.509, 1.16, 12.05], [7.396, 6.002, 11.185], [9.976, 4.324, 5.688], [4.895, 9.647, 8.409], [7.15, 6.618, 8.321], [6.222, 2.207, 5.527], [1.463, 9.267, 15.859], [1.525, 7.61, 10.658], [7.487, 4.775, 5.255], [0.604, 3.731, 7.812], [3.409, 4.463, 6.247], [5.507, 8.925, 7.09], [6.265, 3.812, 5.813], [5.409, 4.044, 11.452], [6.403, 9.905, 15.932], [0.049, 7.833, 8.11], [9.587, 2.56, 12.306], [2.859, 7.511, 6.709], [2.225, 4.114, 10.302], [9.984, 9.557, 6.109], [6.307, 0.32, 13.241], [9.77, 0.587, 6.602], [8.787, 3.686, 22.731], [1.794, 8.937, 22.738], [7.038, 10.351, 23.216], [3.538, 1.291, 24.745], [0.041, 6.854, 17.998], [10.34, 8.638, 16.954], [1.922, 3.188, 20.669], [5.289, 2.438, 24.319], [8.938, 10.068, 16.075], [7.874, 8.332, 14.16], [3.543, 8.982, 24.696], [2.26, 0.496, 17.529], [5.389, 4.178, 18.839], [1.791, 6.215, 22.928], [7.04, 6.542, 24.74], [4.601, 6.78, 20.039], [7.039, 5.101, 23.215], [1.79, 3.687, 22.734], [9.262, 4.656, 19.07], [5.292, 3.684, 22.732], [3.539, 10.35, 23.22], [7.709, 7.303, 19.968], [8.789, 8.935, 22.734], [8.757, 8.895, 20.535], [0.041, 6.542, 24.743], [5.288, 0.964, 22.931], [7.04, 1.292, 24.741], [3.715, 1.699, 16.807], [5.269, 2.582, 17.515], [3.995, 9.704, 18.235], [8.788, 2.439, 24.316], [3.541, 3.733, 24.69], [3.446, 9.96, 20.942], [1.792, 7.686, 24.32], [1.79, 0.965, 22.93], [0.039, 1.293, 24.743], [3.541, 6.54, 24.741], [8.809, 1.881, 18.769], [0.079, 7.631, 20.577], [3.658, 2.459, 21.075], [0.04, 10.352, 23.219], [3.54, 5.101, 23.214], [1.584, 9.119, 20.508], [0.006, 10.13, 21.083], [5.467, 3.189, 20.69], [6.448, 6.082, 19.185], [6.982, 4.795, 20.87], [0.542, 1.309, 16.941], [7.39, 5.447, 14.762], [5.29, 7.687, 24.316], [1.79, 2.438, 24.318], [0.039, 8.983, 24.694], [7.947, 0.363, 17.656], [9.147, 9.39, 18.582], [1.464, 4.391, 19.022], [8.789, 0.962, 22.928], [5.257, 10.236, 20.032], [5.288, 8.936, 22.732], [0.117, 2.61, 18.3], [7.047, 9.981, 21.0], [5.29, 6.213, 22.926], [10.474, 4.961, 21.147], [7.037, 8.984, 24.691], [5.316, 1.562, 19.262], [7.04, 3.735, 24.692], [7.127, 2.197, 21.037], [0.037, 3.734, 24.69], [0.039, 5.102, 23.216], [8.79, 7.687, 24.319], [8.79, 6.214, 22.929], [0.028, 2.469, 20.516], [8.691, 3.28, 20.724], [9.268, 6.834, 13.724], [2.382, 4.976, 15.549], [6.444, 9.706, 18.435], [2.387, 6.848, 20.018], [3.501, 6.239, 20.314], [9.115, 0.295, 13.408], [5.74, 4.206, 15.792], [7.996, 6.93, 12.314], [2.463, 8.325, 13.314], [5.178, 8.901, 16.978], [3.447, 5.09, 20.915], [8.776, 4.648, 17.801], [6.887, 1.86, 16.814], [1.333, 9.391, 18.533], [7.666, 10.074, 14.406], [0.452, 5.995, 19.587], [6.579, 4.829, 15.291], [9.809, 7.294, 15.497], [9.762, 5.073, 13.07], [5.681, 7.203, 17.551], [7.693, 5.265, 17.621], [1.392, 4.435, 15.81], [3.382, 5.516, 15.319], [1.94, 1.771, 19.041], [0.11, 7.693, 12.825], [9.439, 3.999, 16.975]]}, "structure_after_r2SCAN": {"cell_angstrom": [10.5, 10.5, 30.0], "elements": "O O O O O O Si O Si Si Si O O O O O Si Si Si O O O O O O Si Si Si O O O Si O O O O Si O O O O Si O O O O Si Si O O Si Si O O Si O O O O O Si Si Si Si O O O Si O O O Si O O Hf O O Hf Hf Hf O O O Hf O O O O Hf O O O Hf O O Hf O O O O Hf O Hf O O Hf O O O O O O Hf Hf Hf O Hf Hf O O O Hf Hf O Hf O O O Hf O Hf O O O O O O O O Hf Hf O O Hf Ta C O O C O O O O Ta O C O O Ta Ta C O O O O O O O O O", "tags": "01000110010010111010110110011101111010000110111101110000110000011010101022221112112112212212212122211122122221112211111112221112121121212122221111111111111111111111111111", "positions_angstrom": [[2.609, 7.785, 8.292], [7.977, 4.445, 11.172], [5.663, 5.964, 8.509], [4.306, 8.141, 6.344], [8.296, 1.01, 6.181], [3.962, 4.257, 12.219], [9.896, 0.938, 12.136], [8.242, 5.737, 7.504], [5.286, 4.387, 8.443], [9.417, 3.991, 11.719], [10.488, 8.053, 6.458], [6.395, 3.799, 7.434], [0.982, 0.68, 12.363], [2.153, 3.563, 5.724], [5.38, 3.736, 9.898], [1.266, 9.808, 9.441], [2.419, 4.293, 11.859], [8.825, 5.439, 6.018], [1.306, 8.236, 9.098], [3.838, 4.085, 7.781], [3.86, 1.554, 9.02], [1.884, 5.753, 12.43], [0.274, 1.742, 6.014], [5.948, 2.694, 12.192], [3.733, 8.867, 15.308], [6.728, 1.001, 6.511], [0.624, 3.317, 6.258], [2.414, 9.34, 14.441], [7.703, 6.783, 9.812], [9.624, 0.308, 10.694], [6.477, 1.127, 8.139], [5.122, 0.67, 9.002], [1.9, 3.008, 12.797], [5.777, 0.488, 10.56], [3.768, 1.197, 12.172], [6.797, 8.0, 7.528], [0.954, 3.494, 9.415], [1.538, 8.068, 5.94], [9.853, 0.628, 8.208], [2.889, 5.972, 6.269], [6.051, 10.086, 6.087], [1.517, 7.319, 12.156], [0.975, 1.927, 9.772], [4.785, 4.361, 5.364], [2.541, 0.468, 14.244], [10.309, 4.178, 10.394], [2.338, 1.41, 12.855], [0.227, 0.526, 9.509], [9.567, 6.902, 5.72], [5.872, 5.574, 11.624], [5.397, 1.151, 11.944], [7.35, 5.944, 11.12], [9.976, 4.324, 5.688], [4.895, 9.647, 8.409], [7.15, 6.618, 8.321], [6.222, 2.207, 5.527], [1.252, 9.311, 15.617], [1.436, 7.538, 10.579], [7.487, 4.775, 5.255], [0.604, 3.731, 7.812], [3.409, 4.463, 6.247], [5.507, 8.925, 7.09], [6.265, 3.812, 5.813], [5.349, 4.029, 11.453], [6.259, 9.913, 15.769], [0.049, 7.833, 8.11], [9.461, 2.488, 12.288], [2.859, 7.511, 6.709], [2.228, 4.145, 10.25], [9.984, 9.557, 6.109], [6.133, 0.253, 13.138], [9.77, 0.587, 6.602], [8.4, 3.727, 22.365], [1.407, 8.978, 22.372], [6.65, 10.392, 22.85], [3.15, 1.332, 24.379], [-0.333, 6.913, 17.772], [10.082, 8.719, 16.722], [1.629, 3.118, 20.292], [4.902, 2.479, 23.953], [8.741, 10.131, 15.843], [7.683, 8.218, 14.097], [3.156, 9.023, 24.33], [1.979, 0.549, 17.064], [5.054, 4.274, 18.468], [1.403, 6.256, 22.562], [6.653, 6.582, 24.374], [4.254, 6.782, 19.685], [6.652, 5.142, 22.849], [1.403, 3.728, 22.368], [8.92, 4.664, 18.656], [4.905, 3.725, 22.366], [3.151, 10.391, 22.854], [7.409, 7.328, 19.62], [8.402, 8.976, 22.368], [8.372, 8.944, 20.204], [-0.346, 6.582, 24.377], [4.901, 1.004, 22.565], [6.652, 1.333, 24.375], [3.402, 1.846, 16.493], [4.988, 2.713, 17.11], [3.7, 9.837, 17.943], [8.401, 2.479, 23.95], [3.153, 3.774, 24.324], [3.069, 10.019, 20.618], [1.404, 7.727, 23.954], [1.402, 1.006, 22.564], [-0.348, 1.334, 24.377], [3.154, 6.58, 24.375], [8.543, 1.935, 18.387], [-0.235, 7.689, 20.296], [3.369, 2.394, 20.721], [-0.348, 10.393, 22.853], [3.152, 5.142, 22.848], [1.218, 9.191, 20.163], [-0.363, 10.193, 20.733], [5.127, 3.275, 20.31], [6.132, 6.114, 18.832], [6.603, 4.872, 20.539], [0.258, 1.366, 16.537], [7.112, 5.283, 14.397], [4.903, 7.728, 23.95], [1.402, 2.479, 23.952], [-0.349, 9.024, 24.328], [7.62, 0.414, 17.335], [8.817, 9.45, 18.294], [1.127, 4.427, 18.76], [8.402, 1.003, 22.562], [4.874, 10.416, 19.718], [4.9, 8.976, 22.366], [-0.168, 2.679, 17.876], [6.678, 10.047, 20.686], [4.903, 6.254, 22.56], [9.909, 5.035, 20.787], [6.65, 9.025, 24.325], [5.014, 1.691, 18.856], [6.652, 3.776, 24.326], [6.778, 2.282, 20.646], [-0.351, 3.775, 24.324], [-0.348, 5.143, 22.85], [8.403, 7.728, 23.953], [8.403, 6.255, 22.563], [-0.297, 2.52, 20.203], [8.389, 3.34, 20.336], [9.179, 6.761, 13.608], [1.918, 4.844, 15.824], [6.133, 9.786, 18.227], [2.044, 6.842, 19.686], [3.164, 6.234, 19.955], [9.015, 0.128, 13.229], [5.262, 4.281, 15.367], [7.955, 6.907, 12.222], [2.355, 8.379, 13.128], [4.953, 8.971, 16.758], [3.12, 5.074, 20.56], [8.424, 4.676, 17.394], [6.603, 1.941, 16.468], [1.023, 9.474, 18.195], [7.528, 9.988, 14.178], [0.099, 6.042, 19.313], [6.204, 4.783, 14.888], [9.676, 7.287, 15.366], [9.688, 4.998, 13.034], [5.398, 7.252, 17.271], [7.332, 5.289, 17.239], [1.115, 4.004, 15.922], [2.732, 5.666, 15.737], [1.6, 1.798, 18.654], [0.028, 7.641, 12.749], [9.072, 4.043, 16.548]]}, "run_times": ["melt and quench of 2 cells with the learned potential PET-MAD, 64 runs (170 atoms): 2,721 to 7,234 s each on 4 vCPUs (AMD EPYC, Intel Xeon).", "r²SCAN relaxation, 125 runs (170 atoms): 143 to 1,451 s each on 16 vCPUs (AMD EPYC, Intel Xeon).", "HSE06 single point, 4 runs (170 atoms): 526 to 774 s each on 16 vCPUs (AMD EPYC, Intel Xeon)."]}